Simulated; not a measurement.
{"material": "amorphous Zr₇₁Y₁₅Si₁₄ oxide", "family": "amorphous high-κ oxides", "design": {"base": "Zr", "second": "Si", "second_percent": 14, "third": "Y", "third_percent": 15, "fourth": null, "fourth_percent": 0, "nitrogen": 0}, "nominal_atomic_percent": {"O": 65.81, "Si": 4.79, "Y": 5.13, "Zr": 24.27}, "method": "One cell of this glass, which learned potentials quenched from the melt and DFT then relaxed. One cell's values scatter about the glass's. Springs kept the hot anions from pairing. So fast a quench leaves more disorder than a real glass has, and the composition may really crystallise or unmix. VASP then calculated the cells in r²SCAN+rVV10 at one k-point, without spin. A cell counts as relaxed if no force is over 0.15 eV/Å. A learned potential proposes how the ions follow a strain or a field, and directions in which it slides are pinned. That can leave one cell's modulus a fifth too high. The moduli are Voigt's averages, an upper bound. Neighbours are counted within 1.32 times the cation's usual distance to its three nearest anions, and their means are over the cations. The mean bond length averages each kind of bond's median. The formation energy is from the elements' crystals and molecules, whose runs had their own cutoff and k-meshes, with no correction. The electrons' responses are plain r²SCAN's. The spectrum is of independent electrons on a finer mesh, with the empty bands raised by HSE06's shift. Tauc's line is fitted where α is 30,000 to 200,000 per cm, and no gap is given where it ends well below the cells' lowest transitions. The index is at 633 nm, from ε∞ in a finite field, with that spectrum's dispersion.", "check_against_measurements": {"summary": "Against measurements on dense films and bulk glasses of oxides and oxynitrides, this method's mean error, and its root-mean-square error in a change, were: density 1% low and 5% (45 cases); Young's modulus 18% low and 21% (29 cases); index 1% high and 3% (34 cases); dielectric constant κ 3% low and 37% (76 cases); Tauc gap 13% low and 23% (31 cases, and 1 with no value). Over amorphous materials of all sorts, they were 1% high and 2% for 50 bond lengths, and 1% high and 13% for 53 coordination numbers. No formation energy or thermal conductivity was compared.", "properties": {"density": {"bar": "met", "least_change_taken_as_resolved": "12%"}, "Young's modulus": {"bar": "missed, with an error in a change of 21% (23% among films), against a bar of 11% and 64% for predicting no change", "least_change_taken_as_resolved": "26%"}, "refractive index": {"bar": "missed, with an error in a change of 4.1% among films, against a bar of 3.5% and 19% for predicting no change", "least_change_taken_as_resolved": "7%"}, "dielectric constant κ": {"bar": "missed, with an error in a change of 37% (45% among films), against a bar of 15% and 90% for predicting no change", "least_change_taken_as_resolved": "57%"}, "Tauc gap": {"bar": "missed, with an error in a change of 23%, against a bar of 9% and 39% for predicting no change", "least_change_taken_as_resolved": "26%"}, "mean bond length": {"bar": "missed, with an error in a change of 2.7% among films, against a bar of 2% and 22% for predicting no change", "least_change_taken_as_resolved": "4%"}, "mean coordination number": {"bar": "missed, with an error in a change of 13% (15% among films), against a bar of 10% and 69% for predicting no change", "least_change_taken_as_resolved": "17%"}}}, "known_limit": "In the comparison with measurements, five of nine films with much La or Zr had a calculated κ of 1.6 to 1.8 times the measured one, though two of LaLuO₃ had a third too little. So a rise in κ that comes from adding either may not be real.", "atoms_in_the_cell": {"O": 67, "Si": 5, "Y": 6, "Zr": 24}, "density_g_per_cm3": 5.008, "youngs_modulus_gpa": 109.807, "mean_coordination": 5.971, "mean_bond_length_angstrom": 2.105, "formation_energy_ev_per_atom": -3.596, "static_dielectric_constant": 21.994, "refractive_index": 2.065, "tauc_gap_ev": 5.268, "bulk_modulus_gpa": 111.515, "shear_modulus_gpa": 41.099, "electronic_dielectric_constant": 4.131, "hse06_gap_between_levels_at_gamma_ev": 5.242, "failures": [], "structure_from_the_learned_potential": {"cubic_cell_side_angstrom": 10.932, "positions_angstrom": {"O": [[1.46, 9.624, 8.674], [5.418, 0.846, 8.908], [1.459, 0.028, 4.656], [10.738, 8.125, 0.877], [6.835, 5.916, 1.579], [1.853, 6.821, 1.136], [9.396, 5.13, 4.321], [4.985, 5.522, 10.038], [4.435, 6.953, 1.186], [4.574, 0.685, 3.967], [2.119, 10.069, 1.983], [7.675, 4.68, 9.776], [8.257, 7.892, 0.341], [0.664, 4.614, 2.283], [3.47, 10.697, 6.523], [3.503, 8.89, 4.385], [7.646, 4.432, 6.577], [3.16, 9.561, 10.655], [10.566, 1.995, 3.72], [4.028, 6.516, 6.512], [1.673, 8.2, 6.504], [5.141, 4.21, 7.229], [3.32, 5.977, 3.591], [1.501, 1.137, 9.159], [6.238, 3.624, 2.86], [9.506, 5.314, 0.831], [4.085, 0.85, 0.82], [5.808, 8.784, 5.871], [3.848, 4.157, 1.75], [5.824, 9.065, 10.671], [10.09, 0.178, 8.278], [9.372, 7.435, 3.259], [5.819, 1.656, 6.3], [8.044, 7.286, 5.563], [9.8, 9.653, 5.416], [6.094, 2.837, 0.138], [6.404, 1.133, 2.201], [10.923, 7.436, 9.233], [9.712, 5.613, 7.926], [10.362, 3.041, 6.95], [7.228, 2.467, 8.408], [10.593, 7.053, 5.625], [2.549, 2.061, 3.165], [2.757, 2.553, 6.881], [2.801, 6.983, 9.667], [6.524, 7.105, 8.627], [0.807, 1.893, 1.062], [5.943, 5.322, 4.728], [1.775, 5.144, 7.519], [8.281, 10.655, 10.149], [7.311, 10.467, 4.522], [8.84, 2.709, 1.427], [8.678, 8.845, 8.096], [10.064, 10.625, 2.412], [5.839, 7.742, 3.31], [1.108, 7.812, 3.405], [3.49, 3.522, 9.604], [1.361, 4.112, 5.025], [10.146, 3.089, 9.63], [4.295, 8.933, 8.266], [0.034, 10.244, 10.601], [7.571, 0.028, 7.517], [4.57, 9.48, 2.013], [7.482, 9.856, 1.781], [4.113, 3.358, 4.653], [1.266, 4.497, 10.506], [8.211, 2.533, 4.767]], "Si": [[0.491, 10.825, 9.162], [3.467, 10.314, 1.126], [6.443, 1.242, 7.704], [9.294, 6.693, 4.699], [8.692, 10.37, 8.616]], "Y": [[6.337, 0.387, 0.163], [8.415, 1.046, 3.163], [8.595, 6.833, 9.448], [1.31, 3.228, 8.626], [6.273, 6.326, 6.601], [3.38, 10.919, 8.693]], "Zr": [[5.43, 3.732, 9.302], [9.323, 9.579, 0.835], [8.863, 3.756, 8.176], [7.562, 4.138, 0.877], [3.054, 7.79, 2.659], [5.479, 9.724, 3.983], [3.343, 4.486, 6.302], [10.175, 3.415, 5.016], [6.501, 8.055, 1.392], [0.502, 6.652, 7.468], [0.695, 9.029, 4.95], [0.888, 0.759, 2.646], [4.843, 7.643, 9.658], [3.083, 1.264, 5.273], [1.351, 8.303, 10.428], [3.722, 8.506, 6.394], [7.968, 9.307, 6.012], [10.677, 3.485, 0.612], [2.284, 4.114, 3.28], [6.47, 3.404, 5.291], [5.301, 5.527, 2.869], [10.727, 6.513, 2.028], [4.757, 2.19, 2.428], [3.07, 5.29, 10.903]]}}, "structure_relaxed_by_dft": {"cubic_cell_side_angstrom": 10.927, "positions_angstrom": {"O": [[1.457, 9.614, 8.674], [5.414, 0.843, 8.909], [1.462, 0.02, 4.644], [10.751, 8.137, 0.896], [6.814, 5.933, 1.548], [1.848, 6.794, 1.142], [9.39, 5.139, 4.279], [4.973, 5.521, 10.021], [4.42, 6.966, 1.166], [4.57, 0.677, 3.959], [2.122, 10.05, 1.979], [7.658, 4.672, 9.766], [8.268, 7.902, 0.355], [0.641, 4.606, 2.283], [3.463, 10.689, 6.52], [3.503, 8.878, 4.377], [7.653, 4.424, 6.575], [3.172, 9.553, 10.646], [10.574, 1.996, 3.719], [4.038, 6.511, 6.536], [1.67, 8.195, 6.493], [5.144, 4.199, 7.215], [3.316, 5.965, 3.605], [1.509, 1.141, 9.147], [6.247, 3.652, 2.834], [9.489, 5.313, 0.815], [4.087, 0.851, 0.841], [5.805, 8.777, 5.871], [3.841, 4.165, 1.744], [5.831, 9.079, 10.671], [10.085, 0.183, 8.272], [9.356, 7.46, 3.256], [5.818, 1.651, 6.295], [8.031, 7.269, 5.565], [9.783, 9.635, 5.415], [6.079, 2.834, 0.138], [6.407, 1.148, 2.215], [10.924, 7.422, 9.249], [9.71, 5.608, 7.926], [10.365, 3.048, 6.943], [7.223, 2.461, 8.413], [10.586, 7.04, 5.616], [2.547, 2.057, 3.167], [2.763, 2.566, 6.855], [2.794, 6.978, 9.663], [6.532, 7.115, 8.645], [0.83, 1.9, 1.058], [5.926, 5.319, 4.746], [1.784, 5.152, 7.496], [8.283, 10.65, 10.153], [7.299, 10.464, 4.535], [8.838, 2.698, 1.429], [8.683, 8.833, 8.099], [10.074, 10.606, 2.435], [5.83, 7.72, 3.311], [1.103, 7.791, 3.403], [3.486, 3.514, 9.594], [1.372, 4.122, 5.012], [10.146, 3.068, 9.622], [4.285, 8.93, 8.264], [0.036, 10.253, 10.604], [7.566, 0.023, 7.52], [4.579, 9.47, 2.017], [7.482, 9.866, 1.796], [4.137, 3.339, 4.619], [1.253, 4.5, 10.49], [8.21, 2.546, 4.753]], "Si": [[0.493, 10.827, 9.158], [3.477, 10.303, 1.126], [6.439, 1.236, 7.704], [9.281, 6.697, 4.691], [8.69, 10.36, 8.618]], "Y": [[6.345, 0.403, 0.17], [8.409, 1.026, 3.177], [8.604, 6.805, 9.476], [1.311, 3.233, 8.602], [6.286, 6.306, 6.632], [3.381, 10.917, 8.688]], "Zr": [[5.429, 3.73, 9.288], [9.332, 9.582, 0.847], [8.861, 3.749, 8.181], [7.547, 4.131, 0.895], [3.041, 7.78, 2.66], [5.474, 9.729, 3.979], [3.343, 4.51, 6.272], [10.163, 3.419, 5.009], [6.504, 8.067, 1.393], [0.502, 6.658, 7.467], [0.681, 9.025, 4.94], [0.89, 0.759, 2.644], [4.84, 7.648, 9.663], [3.078, 1.265, 5.267], [1.353, 8.302, 10.433], [3.723, 8.499, 6.392], [7.947, 9.291, 6.023], [10.673, 3.481, 0.607], [2.273, 4.11, 3.259], [6.461, 3.404, 5.292], [5.307, 5.551, 2.88], [10.707, 6.51, 2.031], [4.753, 2.205, 2.432], [3.07, 5.287, 10.891]]}}, "run_times": ["melt and quench on the learned potential PET-MAD-S 1.6 (with VASP's single points, to correct its pressure), 6 runs (97 to 102 atoms): 5,458 to 5,851 s each on 4 vCPUs (AMD EPYC).", "r²SCAN+rVV10 relaxation in VASP, 6 runs (97 to 102 atoms): 229 to 940 s each on 16 vCPUs (AMD EPYC).", "r²SCAN response to a field in VASP, 4 runs (97 to 102 atoms): 972 to 1,698 s each on 16 vCPUs (AMD EPYC).", "r²SCAN+rVV10 force constants in VASP, 4 runs (97 to 102 atoms): 439 to 957 s each on 16 vCPUs (AMD EPYC, Intel Xeon).", "r²SCAN+rVV10 elastic constants in VASP, 6 runs (97 to 102 atoms): 633 to 1,439 s each on 16 vCPUs (AMD EPYC, Intel Xeon).", "HSE06 levels in VASP, 4 runs (97 to 102 atoms): 196 to 360 s each on 16 vCPUs (AMD EPYC, Intel Xeon).", "r²SCAN optical spectrum in VASP, 4 runs (97 to 102 atoms): 664 to 1,038 s each on 16 vCPUs (AMD EPYC, Intel Xeon)."]}